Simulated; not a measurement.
{"formula": "Cu2MgSiTe3S", "space_group": "Cm", "property": "point defect", "of": {"defect": "Te on S's site"}, "method": {"name": "HSE06 supercell at one k-point, with the atoms held where r²SCAN+rVV10 left them after a search in PBEsol, and corrected for its size", "program": "VASP 6.6.1, with our DFT code for the band gap and the permittivities, and pydefect 0.10.1 for the correction"}, "notes": ["Charges from +2 to −2 were calculated, in a supercell of 48 atoms whose images lie 10.9 Å apart. There, at one mean-value k-point, away from Γ, VASP relaxed 15 defect structures with PBEsol, and then, with r²SCAN+rVV10, the best at each charge that the defect held. A relaxation stops, often at its first step in the second functional, once it is predicted to gain under 4 meV more in the first or 8 meV in the second, and that gain is counted. One that runs out of steps may have up to 50 meV left. The size correction (after Kumagai and Oba) uses a static permittivity of 9.8 to 10.7 by axis.", "An electron that might trap itself beside it wasn't sought. Only the nearest neighbours are listed, so longer bonds may be left out.", "The remaining notes are on the crystal's structure and ground state.", "r²SCAN+rVV10 puts Cu's and Ag's filled d levels too high, so such a compound's gap is typically 0.6 to 1.1 eV too narrow, and can close."], "structure": {"cell": {"a": 8.384, "b": 8.391, "c": 6.968, "beta": 125.8}, "sites": [["Cu", "4b", 0, 0.225, 0], ["Mg", "2a", 0.4545, 0, 0.4455], ["Si", "2a", 0.0048, 0, 0.4664], ["Te", "2a", 0.6314, 0, 0.2041], ["Te", "4b", 0.1253, 0.2365, 0.7413], ["S", "2a", 0.0916, 0, 0.2256]], "relaxed_in": "r²SCAN+rVV10", "starting_structure": "a calculated one from the Open Quantum Materials Database"}, "values": {"host_band_gap_eV": 1.72, "stable_charges": [0], "transition_levels": []}, "ground_state": {"method": "r²SCAN+rVV10", "program": "our DFT code", "energy_above_hull_meV_per_atom": 87, "magnetic_order": "none"}, "notes_on_the_results": {"notes": ["VASP then ran HSE06 on one of the defect's structures and on the perfect cell, with the atoms held. Those are the states that were stable in r²SCAN or might become so, and the hybrid hasn't tested any other charge. The valence-band top is the perfect cell's highest level, moved by r²SCAN's step from its k-point to the true top, and the gap of 1.7 eV is HSE06's by our DFT code. These values leave out spin–orbit coupling, which narrows the ground state's gap by 0.08 eV.", "The defect is neutral at every Fermi level, with no level found in the gap. No positive state was found to be stable in the gap. No negative state was found to be stable in the gap.", "Counting from the valence-band top, the study from r²SCAN+rVV10's energies, in the same gap, has no level in the gap.", "At a charge of 0, it has 1 Si at 2.51 Å, 2 Cu at 2.54 Å and 1 Mg at 2.76 Å, where S had 1 Si at 2.18 Å, 2 Cu at 2.28 Å and 1 Mg at 2.48 Å."], "on_the_method": {"known_error": "This sort of defect wasn't checked systematically, but donors' levels deeper than 0.1 eV were 0.3 eV from measured ones on average, and anion vacancies' 0.5 eV."}}, "run_times": {"this_property": ["Our DFT code, r²SCAN single point, 2 runs (8 atoms): 10 s (60 k-points) and 24 s (200 k-points) on 4 vCPUs (AMD EPYC).", "Our DFT code, r²SCAN single point with band energies, 2 runs (8 atoms, 60 k-points): 10 s (bands at 21 k-points) and 30 s (bands at 106 k-points) on 4 vCPUs (AMD EPYC).", "Our DFT code, HSE06 single point with band energies (8 atoms, 75 k-points, bands at 5 k-points): 2.0 min on 16 vCPUs (AMD EPYC).", "Our DFT code, r²SCAN single point with band energies (8 atoms, 100 k-points, bands at 4 k-points): 13 s on 4 vCPUs (AMD EPYC).", "Our DFT code, r²SCAN DFPT Γ-point phonons, permittivity and Born charges with their ground state (8 atoms, 120 k-points, further k-points of its own for the field's response): 71 s on 16 vCPUs (AMD EPYC).", "pydefect, finite-size charge corrections, 12 runs: 2 to 3 s each on 4 vCPUs (AMD EPYC), summing to 30 s.", "Its runs, timed or not, include those on the perfect crystal, and the semilocal search for the defect's structures."]}}